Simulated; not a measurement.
{"formula": "CrNpMoO6", "space_group": "P-31c", "property": "refractive index and optical absorption", "method": {"name": "r²SCAN+U by independent particles, moved to HSE06's gap, without excitons, local fields, phonons or spin–orbit coupling", "program": "dft", "known_error": "We have no test on magnets, and in our tests on 54 other crystals with direct gaps over 1.2 eV, it missed the refractive index measured below the gap by 3% on average."}, "notes": ["In a magnet one shift for all transitions is crude, and those within an ion's own shell, which colour many such crystals, are missing. With Np, spin–orbit coupling could lower the edge by anything from almost nothing to about 1.2 eV, and no value from this spectrum is corrected for that. If p, d or f levels of Np form a band edge, spin–orbit coupling mixes them, which can brighten a weak or forbidden transition, though not one that parity forbids. r²SCAN+U misplaces the f levels of Np, so the transitions from or to them are unreliable.", "Spin–orbit coupling, which is left out, splits a partly filled f shell, and may change the gap and this spectrum markedly.", "The onsets share the error of HSE06's gap. We have no test on such magnets, and in our tests on four magnetic dioxides of actinides HSE06 missed the measured gap by 0.3 eV on average.", "Coordinates of k are in the reciprocal axes of the conventional cell.", "The remaining notes are on the crystal's structure and ground state.", "A partly filled 5f shell has several states in r²SCAN, and a calculation can end in one that is up to 0.1 eV per atom above the lowest, with another gap and another ranking of the magnetic orders.", "The ground state's moments on neptunium are the spins alone, without the orbital moments that spin–orbit coupling brings. The real moments on neptunium, and their order, may be quite different, or they may vanish.", "r²SCAN puts the filled 5f levels of neptunium too high and the empty ones too low, so the real gap may be much wider than r²SCAN's, as it was by 1.5 to 2 eV in our tests of three dioxides.", "r²SCAN+U can choose the wrong magnetic order, or give one to a crystal that really has none."], "caution": "Some of these results are doubtful; see the notes after them.", "values": {"refractive_index_at_long_wavelengths": 2.7, "electronic_permittivity": 7.31, "refractive_index_at_589_nm": 2.92, "refractive_index_at_589_nm_by_polarisation": {"across c": 3.08, "along c": 2.6}, "birefringence_at_long_wavelengths": 0.237, "birefringence_at_589_nm": 0.479, "abbe_number": null, "onset_of_direct_absorption_at_1_per_μm_eV": 1.67, "onset_above_band_gap_eV": 0.13, "onset_of_direct_absorption_at_10_per_μm_eV": 1.78, "direct_absorption_at_589_nm_per_μm": 21, "efficiency_of_an_ideal_solar_cell_0.5_μm_thick_by_direct_absorption_percent": 26.9}, "structure": {"cell": {"a": 5.23, "c": 8.99}, "sites": [["Cr", "2c", "1/3", "2/3", 0.25], ["Np", "2d", "2/3", "1/3", 0.25], ["Mo", "2b", 0, 0, 0], ["O", "12i", 0.0142, 0.3467, 0.1309]], "relaxed_in": "r²SCAN+U (U = 1 eV on Cr and 2.7 eV on Mo)", "starting_structure": "a calculated one from the Alexandria database"}, "ground_state": {"method": "r²SCAN+U", "program": "dft", "energy_above_hull_meV_per_atom": 116, "magnetic_order": "ferromagnetic"}, "notes_on_the_results": {"notes": ["Every transition is moved up by 0.39 eV, which makes the least direct gap 1.63 eV, as in HSE06. The band gap in HSE06 is 1.54 eV, and without phonons nothing is absorbed between the two.", "The transition across r²SCAN+U's least direct gap, at a point near k = (0.34, 0.3, 0.38), is forbidden or nearly so: its Kane energy 2|p|²/m is under 0.01 eV. The first transition at that point whose mean Kane energy is 1 eV or more lies 1.74 eV higher.", "The polarisations' onsets lie close together: their spread, from where one reaches 1 per μm to where all do, is 0.03 eV.", "Up to 9 eV, the mean ε₂, smoothed by 0.1 eV, has peaks of 5.0 at 1.9 eV, 5.3 at 2.7 eV, 4.7 at 4.0 eV and 5.9 at 7.4 eV.", "Light of 589 nm lies above the direct gap, so the index there is the real part of a complex one, which we haven't tested and which can change fast with the wavelength. The mean index doesn't rise from 656 nm to 486, where it is 3.16 and 3.12, so it has no Abbe number.", "Sunlight (AM1.5G) offers 27.7 mA/cm² above the band gap of 1.54 eV, of which a film 500 nm thick on a mirror, with no reflection at its front, absorbs 23.6 by direct transitions. With only the radiative loss of a perfect absorber with that gap, a film's efficiency would be 26.9%.", "HSE06 can hold up moments and open a false gap in a compound of a 4d or 5d metal that is really a metal, as many ruthenates and molybdates are."]}, "run_times": {"this_property": ["HSE06 single point with band energies, 2 runs (18 atoms, 48 k-points, bands at 4 k-points, spin-polarised): 3.9 to 4.4 min each on 16 vCPUs (Intel Xeon).", "PBEsol+U single point, 2 runs (18 atoms, 18 k-points, spin-polarised): 13 to 25 s each on 4 vCPUs (Intel Xeon).", "PBEsol+U search for the lowest filling of the orbitals (18 atoms, 18 k-points, spin-polarised, light settings): 6.5 min on 4 vCPUs (Intel Xeon).", "r²SCAN+U single point with independent-particle optics, 2 runs (18 atoms, 192 k-points, spin-polarised): 43 s (1 k-point for the optics, 67 empty bands) and 11 min (93 empty bands, k·p interpolation between the k-points) on 16 vCPUs (Intel Xeon).", "Together these used 5.8 vCPU-hours."]}}